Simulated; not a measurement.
{"formula": "YAu2", "space_group": "I4/mmm", "property": "relaxed structure and ground state", "method": {"name": "HSEsol", "program": "dft", "in_general": "The crystal is relaxed with density functional theory in a plane-wave PAW code, using HSEsol, a hybrid of PBEsol with a quarter of exact exchange at short range, with spin. DFT starts from a learned potential's guess (PET-MAD or PET-OMat) where that lies near the starting structure, and from the starting structure too where the guess goes far. A few collinear magnetic orders are tried wherever a moment survives, and the relaxation keeps the starting symmetry unless such an order lowers it. All this is at 0 K, for perfectly ordered crystals, without zero-point energy, spin–orbit coupling, a Hubbard U or long-range dispersion forces. Here r²SCAN relaxes each crystal first and searches its magnetic orders. HSEsol then relaxes it again on a coarser k-mesh, and its energy is corrected to the usual mesh by the change that r²SCAN shows between the two. In HSE06, where we tested it, that leaves an error of about 2 meV per atom in an insulator, and up to 20 in a metal. Where both functionals give a crystal no moments and a gap of over 0.15 eV, and r²SCAN shows that the coarser mesh displaces its structure, that is corrected in the same way.", "caveats": ["HSEsol keeps HSE06's screening length, which HSE06's authors chose partly by its agreement with 13 solids' measured band gaps."]}, "notes": ["HSEsol began from r²SCAN's result, and ran on a coarser k-mesh. Its energy is corrected to the usual mesh by the change that r²SCAN shows between the two, which in a metal leaves it uncertain by 5 to 20 meV per atom."], "structure": {"cell": {"a": 3.683, "c": 8.936}, "sites": [["Y", "2a", 0, 0, 0], ["Au", "4e", 0, 0, 0.3338]], "relaxed_in": "HSEsol", "starting_structure": "a calculated one from the Materials Project", "before_relaxation": {"space_group": "I4/mmm", "cell": {"a": 3.723, "c": 9.031}, "sites": [["Y", "2a", 0, 0, 0], ["Au", "4e", 0, 0, 0.3349]]}}, "values": {"volume_Å3_per_atom": 20.2, "density_g_per_cm3": 13.23, "formation_energy_eV_per_atom": -0.897, "band_gap_eV": 0.0, "magnetic_order": "none"}, "notes_on_the_results": {"notes": ["Relaxed YAu₂: space group I4/mmm, 3 atoms in the primitive cell, 20.20 Å³ per atom, 13.23 g/cm³", "Neighbours: Y has 10 Au (2 at 2.98 and 8 at 3.00 Å) and 4 Y at 3.68 Å. Au has 5 Au (1 at 2.97 and 4 at 3.00 Å) and 5 Y (1 at 2.98 and 4 at 3.00 Å).", "Formation energy: −0.897 eV per atom, from hcp Y (space group P6_3/mmc, ferromagnetic in the lowest state that our search found in HSEsol, unlike the real metal) and fcc Au (space group Fm-3m).", "Magnetism: no moments. No lower state with moments came from a search in r²SCAN.", "r²SCAN had relaxed the crystal to 20.87 Å³ per atom.", "Band gap (HSEsol): none, so it is a metal."]}, "run_times": {"this_calculation": ["r²SCAN single point, 6 runs (3 atoms): from 3 s (147 k-points, spin-polarised) to 8 s (3,888 k-points) on 4 vCPUs, summing to 30 s.", "r²SCAN relaxation, 2 runs (3 atoms, 4 steps): 6 s (576 k-points) and 23 s (3,888 k-points) on 4 vCPUs (Intel Xeon 6975P-C).", "HSEsol relaxation (3 atoms, 432 k-points, 5 steps): 86 s on 16 vCPUs (AMD EPYC).", "Together these used 27 vCPU-minutes."]}}